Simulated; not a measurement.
{"formula": "Mg4NiO5", "space_group": "C2/m", "property": "electronic permittivity and Born charges", "method": {"name": "HSE06 perturbation theory, with the ions held, on the structure from r²SCAN+U (U = 2.4 eV on Ni), in its magnetic order", "program": "dft", "known_error": "In our tests of HSE06 on 15 magnetic insulators, beside four in which it gave no value or didn't finish, the electronic permittivity was typically 6% from the measured one, and no crystal's mean error was much over 10%, except in two compounds of Eu, whose values were 20 and 51% too high."}, "notes": ["The indices and the reflectance, at normal incidence, hold well below the gap and above the vibrations, and the polarisability is by Clausius and Mossotti's relation. A single permittivity is a mean over directions, and the single index and the reflectance follow from the mean electronic permittivity. The principal indices are listed lowest first, and the birefringence is their spread.", "Tensors have x along a and y in the plane of a and b, and a Born tensor is that of the atom at its site's listed position, with a row for each direction of the field. An element's sites are numbered in the structure's order.", "The structure's stability wasn't tested in HSE06.", "The remaining notes are on the crystal's structure and ground state.", "In our tests on oxides of divalent Mn or Ni, the gap in r²SCAN with a U was mostly too narrow, by up to 1.8 eV.", "r²SCAN+U can choose the wrong magnetic order, or give one to a crystal that really has none."], "caution": "Some of these results are doubtful; see the notes after them.", "values": {"electronic_permittivity": 3.29, "refractive_index": 1.81, "principal_refractive_indices": [1.81, 1.815, 1.819], "birefringence": 0.009, "reflectance_below_the_gap": 0.084, "electronic_polarisability_Å3_per_formula_unit": 9.57, "electronic_permittivity_tensor": [[3.28, 0, 0.01], [0, 3.31, 0], [0.01, 0, 3.29]], "born_charges_e": [{"site": "Mg1", "mean": 2.06, "tensor": [[2.21, 0, 0.02], [0, 2.02, 0], [0.01, 0, 1.95]]}, {"site": "Mg2", "mean": 2.04, "tensor": [[1.94, 0, -0.05], [0, 2.0, 0], [-0.03, 0, 2.19]]}, {"site": "Ni", "mean": 1.87, "tensor": [[1.79, 0, 0.04], [0, 2.02, 0], [0.03, 0, 1.8]]}, {"site": "O1", "mean": -2.04, "tensor": [[-2.02, 0, 0.1], [0, -2.0, 0], [-0.05, 0, -2.1]]}, {"site": "O2", "mean": -2.01, "tensor": [[-1.93, 0, -0.16], [0, -1.87, 0], [-0.13, 0, -2.22]]}, {"site": "O3", "mean": -2.01, "tensor": [[-2.1, 0, 0.12], [0, -2.17, 0], [0.16, 0, -1.76]]}]}, "structure": {"cell": {"a": 9.839, "b": 2.972, "c": 7.266, "beta": 119.47}, "sites": [["Mg", "4i", 0.202, 0, 0.8004], ["Mg", "4i", 0.4017, 0, 0.6031], ["Ni", "2a", 0, 0, 0], ["O", "2c", 0, 0, 0.5], ["O", "4i", 0.2006, 0, 0.3014], ["O", "4i", 0.3985, 0, 0.1004]], "relaxed_in": "r²SCAN+U (U = 2.4 eV on Ni)", "starting_structure": "a calculated one from the Alexandria database"}, "ground_state": {"method": "r²SCAN+U", "program": "dft", "energy_above_hull_meV_per_atom": 6, "magnetic_order": "ferromagnetic", "kind_of_order_is_decided_in_this_method": false}, "notes_on_the_results": {"notes": ["The field's k-mesh was a little too coarse. So HSE06's response is corrected by half of the change that PBEsol+U shows from that mesh to a converged one, since HSE06's electronic permittivity changed by about that share in our tests. Uncorrected, the mean electronic permittivity is 3.28.", "The remaining notes are on the crystal's structure and ground state.", "The magnetic order is undecided, since the lowest states are too close to rank with confidence.", "The gap depends on the order: in r²SCAN+U and on the same k-points, another state, with opposed spins and no net moment, has a gap that is 0.05 eV wider."]}, "run_times": {"this_property": ["HSE06 single point (10 atoms, 30 k-points, spin-polarised): 10 s on 16 vCPUs (AMD EPYC).", "HSE06 DFPT permittivity and Born charges with their ground state (10 atoms, 30 k-points, spin-polarised): 4.2 min on 16 vCPUs (AMD EPYC).", "PBEsol+U single point, 2 runs (10 atoms, spin-polarised): 9 s (108 k-points) and 11 s (432 k-points) on 4 vCPUs (AMD EPYC).", "PBEsol+U single point with band energies, 2 runs (10 atoms, 432 k-points, spin-polarised): 8 s (bands at 57 k-points) and 10 s (bands at 219 k-points) on 16 vCPUs (AMD EPYC).", "PBEsol+U single point with band energies (10 atoms, 432 k-points, bands at 15 k-points, spin-polarised): 18 s on 4 vCPUs (AMD EPYC).", "PBEsol+U DFPT permittivity and Born charges with their ground state (10 atoms, 30 k-points, spin-polarised): 40 s on 4 vCPUs (AMD EPYC).", "PBEsol+U DFPT permittivity and Born charges with their ground state (10 atoms, 108 k-points, 160-point k-mesh for the field's response in a reduced basis, 672-point k-mesh for the sum of the electric susceptibility, spin-polarised): 92 s on 16 vCPUs (AMD EPYC).", "Together these used 1.7 vCPU-hours."]}}